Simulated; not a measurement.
{"formula": "Sr6Cu3N5", "space_group": "P4_2mc", "property": "quasiparticle band gap", "method": {"name": "G₀W₀ from r²SCAN with the DFT code's correction for the incomplete basis, without phonons or spin–orbit coupling, but for the values that name the coupling", "program": "The DFT code, with the basis correction from", "known_error": "In our tests on 40 compounds of Cu, G₀W₀ from r²SCAN with the basis correction and the self-energy's diagonal alone missed 26 measured band gaps by 0.3 eV on average (by 14% in the median) and by 0.8 at worst, and was too wide in 6 and too narrow in 20. It lay from 0.19 eV below to 0.78 eV above the 14 measured optical gaps, which excitons can lower, and differed from them by 7% in the median. Spin–orbit coupling was included in those tests."}, "notes": ["For the gap with spin–orbit coupling, each band edge is moved as the coupling moves it in r²SCAN."], "values": {"band_gap_eV": 1.44, "gap_type": "indirect", "valence_top_at": "M", "conduction_bottom_at": "Γ", "least_direct_gap_eV": 1.57, "least_direct_gap_at": "Γ", "numerical_error_eV": 0.25, "quasiparticle_weight_at_valence_top": 0.69, "quasiparticle_weight_at_conduction_bottom": 0.77, "gap_between_the_same_states_in_r²SCAN_eV": 0.72, "gap_between_the_same_states_with_bare_exchange_eV": 8.6, "band_gap_with_spin_orbit_eV": 1.44, "least_direct_gap_with_spin_orbit_eV": 1.57}, "structure": {"cell": {"a": 8.632, "c": 7.325}, "sites": [["Sr", "2a", 0, 0, 0], ["Sr", "2c", 0, 0.5, 0.0213], ["Sr", "8f", 0.2662, 0.3039, 0.7071], ["Cu", "2b", 0.5, 0.5, 0.4689], ["Cu", "4d", 0.3597, 0, 0.9291], ["N", "2c", 0, 0.5, 0.6262], ["N", "4d", 0.2202, 0, 0.7373], ["N", "4e", 0.2877, 0.5, 0.9804]], "relaxed_in": "r²SCAN", "starting_structure": "a measured one from the Crystallography Open Database"}, "ground_state": {"method": "r²SCAN", "program": "dft", "energy_above_hull_meV_per_atom": 0, "band_gap_eV": 0.72, "magnetic_order": "none"}, "notes_on_the_results": {"notes": ["On 16 k-points, with the screening and the empty bands cut off at 100 eV, G₀W₀'s gap is an unconverged 0.95 eV between the final edge states. Extrapolating the mesh, from 4 and 16 points, changes that by +0.01 eV. The DFT code's own correction for the incomplete basis, taken from two further runs on that finer mesh, one without it and one with it and with the program's own choice of bands and screening cutoff, changes it by +0.48 eV. The numerical error is about ±0.25 eV, mostly from the basis. The basis's share of that error isn't measured for this crystal, but is taken as 40% of the correction, and at least 0.25 eV.", "The compact d levels of Cu converge very slowly with the basis in GW, so where they form a band edge, the gap rests on the DFT code's correction for that basis, and may be off by a few tenths of an eV.", "Spin–orbit coupling changes r²SCAN's gap by under 0.02 eV.", "As is usual, this G₀W₀ takes only the self-energy's diagonal, and linearises the quasiparticle equation. The weights Z are from the runs without the basis correction.", "The DFT code gives the quasiparticle levels and their correction for the basis, and our own scripts extrapolate them in k-points and interpolate them onto a denser mesh of k-points."]}, "run_times": {"this_property": ["G₀W₀@r²SCAN quasiparticle energies with their ground state (28 atoms, 4 k-points, 1,381 bands, 100 eV screening cutoff): 65 s on 4 vCPUs (AMD EPYC).", "G₀W₀@r²SCAN quasiparticle energies with their ground state (28 atoms, 16 k-points, 1,381 bands, 100 eV screening cutoff): 2.1 min on 16 vCPUs (AMD EPYC).", "r²SCAN single point with band energies (28 atoms, 54 k-points, bands at 1 k-point): 40 s on 4 vCPUs (AMD EPYC).", "G₀W₀@r²SCAN quasiparticle energies without the basis correction, with their ground state (28 atoms, 16 k-points, 1,381 bands, 100 eV screening cutoff): 9.0 min on 16 vCPUs (Intel Xeon).", "G₀W₀@r²SCAN quasiparticle energies with the basis correction, with their ground state (28 atoms, 16 k-points, 828 bands, 100 eV screening cutoff): 10 min on 16 vCPUs (Intel Xeon).", "r²SCAN+SOC single point with band energies (28 atoms, 36 k-points, with a search for the band edges over many further k-points): 62 s on 16 vCPUs (AMD EPYC).", "Together these used 6.1 vCPU-hours."]}}